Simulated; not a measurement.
{"formula": "GeAt4O12", "space_group": "P-1", "property": "point defect", "of": {"defect": "Ge on At's site", "site": ["At", "2i", 0.0113, 0.7181, 0.3345]}, "method": {"name": "r²SCAN supercell at one k-point, searched from several starting structures in PBEsol, relaxed in VASP, given its energies by single points in our DFT code, corrected for its size, and set against HSE06's band edges", "program": "VASP 6.6.1 for the supercells' structures, with our DFT code for their energies, our DFT code for the band edges and the permittivity, and pydefect 0.10.1 for the correction", "known_error": "This sort of defect wasn't checked systematically, but donors' levels deeper than 0.1 eV were 0.4 eV from measured ones on average, and anion vacancies' 0.6 eV; formation energies were 0.5 eV off for Schottky and Frenkel pairs, nearly all in halides, and a like calculation of neutral oxygen vacancies was 0.8 eV off. All those tests but the oxygen vacancies' had VASP's energies for the supercells, and not our DFT code's. The cells weren't relaxed again in our DFT code, which would usually change the energies only slightly. A capture's relaxation and emission peak are more sensitive to that."}, "notes": ["The remaining notes are on the crystal's structure and ground state.", "Nearly all the compounds of At from which the hull is built are copies of like elements' compounds, so a missing competing phase is likelier than usual.", "Spin–orbit coupling, left out unless a result names it, is strong in At. In our r²SCAN tests it raised four astatides' formation energies by 0.2 eV per At atom, lowered KAtF₄'s by as much, and narrowed the astatides' gaps by up to 0.9 eV.", "The gap in r²SCAN is typically 20 to 30% too narrow, by our tests.", "With spin–orbit coupling a gap in r²SCAN is usually too narrow, so it needn't be nearer the real one than the gap without."], "caution": "Some of these results are doubtful; see the notes after them.", "values": {"host_band_gap_eV": 3.3, "stable_charges": null, "transition_levels": [{"charges": "+1/-1", "above_valence_band_eV": null, "below_conduction_band_eV": null}, {"charges": "-1/-2", "above_valence_band_eV": 2.16, "below_conduction_band_eV": 1.14}, {"charges": "-2/-3", "above_valence_band_eV": 2.32, "below_conduction_band_eV": 0.98}], "formation_energy_with_fermi_level_at_valence_band_top_eV": {"+1": 1.82, "0": null, "-1": 3.33, "-2": 5.5, "-3": 7.82}, "formation_energy_with_fermi_level_in_mid_gap_eV": 1.68, "growth_for_these_energies": {"chemical_potentials_from_elements_at_0_K_eV": {"Ge": -4.53, "At": 0.0}, "in_equilibrium_with": ["the phases into which the crystal would decompose, in its place", "elemental At", "solid At₂O₅ (structure by analogy)", "solid GeO₂ from the Materials Project"]}, "unpaired_electrons": {"+1": 0, "-1": 0, "-2": 1, "-3": 0}, "capture_of_a_carrier": {"charge_before": -2, "captures": "hole", "zero_phonon_line_eV": 2.16, "relaxation_energy_eV": null, "mean_phonon_energy_meV": null, "huang_rhys_factor": null, "classical_barrier_to_nonradiative_capture_eV": null, "emission_peak_if_radiative_eV": null, "emission_width_at_300_K_eV": null}}, "structure": {"cell": {"a": 5.065, "b": 6.019, "c": 8.132, "alpha": 88.39, "beta": 87.1, "gamma": 89.83}, "sites": [["Ge", "1a", 0, 0, 0], ["At", "2i", 0.0113, 0.7181, 0.3345], ["At", "2i", 0.4894, 0.7794, 0.728], ["O", "2i", 0.1593, 0.2391, 0.8773], ["O", "2i", 0.1894, 0.0426, 0.1934], ["O", "2i", 0.179, 0.5712, 0.6087], ["O", "2i", 0.2694, 0.1092, 0.5484], ["O", "2i", 0.2723, 0.8001, 0.9319], ["O", "2i", 0.3437, 0.4954, 0.2167]], "relaxed_in": "r²SCAN", "starting_structure": "a guess, made by putting other elements into another crystal's structure, with its cell estimated from like compounds, by learned potentials and a fit to DFT's volumes"}, "ground_state": {"method": "r²SCAN", "program": "our DFT code", "energy_above_hull_meV_per_atom": 58, "magnetic_order": "none"}, "notes_on_the_results": {"notes": ["Charges from +1 to −3 were calculated, in a supercell of 68 atoms whose images lie 10.1 Å apart. There, at one mean-value k-point, away from Γ, VASP relaxed 16 defect structures with PBEsol, and then, with r²SCAN, the best at each charge that the defect held. A relaxation stops, often at its first step in the second functional, once it is predicted to gain under 4 meV more in the first or 8 meV in the second, and that gain is counted. One that runs out of steps may have up to 50 meV left. The size correction (after Kumagai and Oba) uses a static permittivity of 14 to 34 by axis. Of two sites it is on the one that is lowest at a charge of −3, by 1.51 eV in PBEsol. Its other charges were started only there, and on another site its levels may differ.", "Aligned by the mean electrostatic potential, HSE06's valence-band top lies 0.57 eV below r²SCAN's, and its conduction-band bottom 0.25 eV above r²SCAN's, whose gap is 2.48 eV with the supercell's settings. These values leave out spin–orbit coupling, which narrows the ground state's gap by 0.44 eV. Unless it is said below, a deep level stays put while those edges move, so its depth changes by that edge's shift.", "The formation energies and levels are from single points in our DFT code with r²SCAN, at the same k-point, on the structures that VASP relaxed: the perfect cell's and the defect's at charges of +1, 0, −1, −2 and −3. The elements' energies are our DFT code's too, as the chemical potentials are. The structures, the spins, the orbitals that decide which states count and the relaxation that follows a capture are VASP's. So are r²SCAN's own gap and band edges above, and the energy by which the perfect crystal traps a carrier, which therefore compares only roughly with the energies here.", "A charge between +1 and −1 may be stable too.", "At a charge of −3, it has 4 O at 1.75 to 1.84 Å, where At had 5 O at 1.98 to 2.39 Å (of which 1 O is now 2.81 Å away), and lies 0.4 Å off the site, and one O atom has moved 1.3 Å towards the defect's site. At a charge of −2, with one unpaired electron and 50% of the atoms' spin on one At, it has 4 O at 1.77 to 1.83 Å, where At had 5 O at 1.98 to 2.39 Å (of which 1 O is now 2.77 Å away), and lies 0.5 Å off the site, and one O atom has moved 1.1 Å towards the defect's site. At a charge of −1, it has 5 O at 1.77 to 2.51 Å, where At had 5 O at 1.98 to 2.39 Å, and lies 0.5 Å off the site. At a charge of +1, it has 5 O at 1.79 to 2.03 Å, where At had 5 O at 1.98 to 2.39 Å (of which 1 O is now 3.05 Å away), and lies 0.7 Å off the site, and one O atom has moved 1.1 Å towards the defect's site, and two O have formed a bond of 1.54 Å.", "By these energies the crystal can't form from O₂ at 1000 K and 1 bar (−1.10 eV for O), so, of the growths that its competing phases allow, the one that needs the least of that gas is taken, whether or not it is the best. These energies put the crystal 58 meV per atom above its competing phases of other formulas, so it is taken as level with them, which narrows the chemical potentials' range or fixes them.", "At a charge of −2 the defect can capture a hole from the valence-band top, which frees 2.16 eV. The energy that the atoms then give to phonons is uncertain, since before they move the captured carrier may lie partly in a band, so it isn't given, and nor is what follows from it. Any error in HSE06's gap passes into these energies. The hole is taken from its band's edge, though by this method it first traps itself in this crystal, by 0.17 eV, which would lower the zero-phonon line by as much.", "With the Fermi level near enough to the conduction-band bottom its energy is below zero, so it would form until it had pushed the Fermi level back. No growth is in equilibrium with so unstable a crystal. Its own atoms' chemical potentials are on average 0.06 eV higher than those that are used, and one element's may be many times that, which would shift the formation energies, but not the levels.", "The charge −2 is stable by only 0.08 eV, which is within this method's error, so it may not be stable at all. This Ge has no valence electron left to give once the defect's charge is −1, so at +1 the further holes are on the host's atoms. Only the nearest neighbours are listed, so longer bonds may be left out. HSE06 often makes so wide a gap too narrow, by a few tenths of an eV or, in the widest, by over 2 eV, so levels may lie further from one edge or both than is given, and one just inside the true gap may be missed. The edges' error also passes into the formation energies of charged states, and of those with a shallow or localised carrier.", "At some charges this defect may be lower with a carrier that traps itself beside it, since such a trap wasn't sought at every charge. So the values that this is likeliest to change aren't given, and the others are for the structures that were found."]}, "run_times": {"this_property": ["Our DFT code, r²SCAN single point, 7 runs: from 19 s (17 atoms, 40 k-points) to 4.5 min (68 atoms, 1 k-point, spin-polarised) on 4 vCPUs (Intel Xeon), summing to 11 min.", "Our DFT code, HSE06 single point with band energies (17 atoms, 40 k-points, bands at 2 k-points): 2.3 min on 16 vCPUs (Intel Xeon).", "Our DFT code, r²SCAN single point with band energies (17 atoms, 80 k-points, bands at 4 k-points): 17 s on 16 vCPUs (Intel Xeon).", "Our DFT code, r²SCAN DFPT Γ-point phonons, permittivity and Born charges with their ground state (17 atoms, 72 k-points, 384-point k-mesh for the field's response in a reduced basis): 45 min on 16 vCPUs (Intel Xeon).", "pydefect, finite-size charge corrections, 19 runs: 1 to 5 s each on 4 vCPUs, summing to 48 s.", "Its runs, timed or not, include those on the perfect crystal, and any on an element, but not those behind its hull of competing phases."]}}